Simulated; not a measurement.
{"formula": "Y2MgCo9", "space_group": "R3m", "property": "magnetocrystalline anisotropy and orbital moments", "method": {"name": "r²SCAN with spin–orbit coupling, by second variation with a local stand-in for r²SCAN's exchange–correlation kernel in the spins' response", "program": "dft", "known_error": "On 20 ferromagnetic metals in our tests, given their measured structures and orders, it had the measured easy direction for 15 and the anisotropy constant within a factor of two for 10, but another order can reverse its sign."}, "notes": ["Orbital moments are means over a site's atoms, within atomic spheres, in second variation, and positive where parallel to the atom's spin.", "The anisotropy field is 2K/M, the magnetic hardness is √(K/μ₀M²), and the bound on the energy product is for a coercivity as large as that field.", "The finest k-mesh has 2,048 points, with 101 empty bands and a smearing of 0.1 eV.", "The anisotropy is for 0 K, and includes the dipolar energy. We haven't tested the orbital moments against measurements.", "An element's sites are numbered as they come in the structure.", "The remaining notes are on the crystal's structure and ground state.", "r²SCAN puts the magnetic metals Cr, Fe and Co too low in energy beside many of their compounds, so one that has been made can seem unstable, most of all where that element is among its competing phases.", "r²SCAN can give a metal moments that are too large, or that the real one lacks, and can choose the wrong order."], "caution": "Some of these results are doubtful; see the notes after them.", "structure": {"cell": {"a": 4.982, "c": 23.622}, "sites": [["Y", "3a", 0, 0, 0], ["Y", "3a", 0, 0, 0.148], ["Mg", "3a", 0, 0, 0.287], ["Co", "3a", 0, 0, 0.4759], ["Co", "3a", 0, 0, 0.6455], ["Co", "3a", 0, 0, 0.813], ["Co", "9b", 0.1653, 0.8347, 0.5606], ["Co", "9b", 0.1674, 0.8326, 0.3959]], "relaxed_in": "r²SCAN", "starting_structure": "a guess, made by putting other elements into another crystal's structure, and relaxing or resizing it with learned potentials"}, "values": {"anisotropy_constant_MJ_per_m3": 3.11, "anisotropy_energy_meV_per_magnetic_atom": 0.37, "easy_axis": "c", "direction_is_clear_of_the_k_point_error": true, "anisotropy_field_T": 8.4, "magnetic_hardness_parameter": 2.12, "bound_on_the_energy_product_kJ_per_m3": 173, "spin_magnetisation_T": 0.93, "orbital_moments_μB": {"spins along c": {"Y1": -0.011, "Y2": -0.019, "Co1": 0.126, "Co2": 0.079, "Co3": 0.133, "Co4": 0.093, "Co5": 0.094}, "spins along a": {"Y1": -0.008, "Y2": -0.01, "Co1": 0.077, "Co2": 0.071, "Co3": 0.077, "Co4": 0.083, "Co5": 0.088}}}, "ground_state": {"method": "r²SCAN", "program": "dft", "energy_above_hull_meV_per_atom": 19, "magnetic_order": "ferromagnetic"}, "notes_on_the_results": {"notes": ["Spin–orbit coupling is added to the collinear state by second variation. In r²SCAN the spin moments within atomic spheres are Y1 −0.30, Y2 −0.25, Mg −0.10, Co1 1.90, Co2 1.83, Co3 1.84, Co4 1.81, Co5 1.73 μB.", "The easy axis is c. Spins at right angles to it, along a, cost 0.366 meV per magnetic atom more, so K = 3.11 MJ/m³, to within about 0.14 from the k-points and their smearing.", "In meV per magnetic atom, the energy along a less that along c is made of +0.353 from spin–orbit coupling in second variation and +0.013 from the dipolar fields of every atom's moment (without a sample's shape). Half the change in each element's spin–orbit energy is Y +0.019, Mg +0.000, Co +0.327. That splits what two elements cause together equally between them, and would add up to the first part if second order were exact.", "The DFT code's own check of how the spins respond is poor here, so second variation may be far off a self-consistent result."]}, "run_times": {"this_property": ["r²SCAN single point with force-theorem magnetic anisotropy, 2 runs (12 atoms, 256 k-points, spin-polarised): 67 s and 3.6 min (2,048-point k-mesh for the non-self-consistent bands) on 16 vCPUs (AMD EPYC).", "pymatgen, Ewald sums of magnetic dipoles: 1 s on 4 vCPUs (AMD EPYC).", "Together these used 76 vCPU-minutes."]}}